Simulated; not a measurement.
{"formula": "Cu3(SeO3)2Cl2", "space_group": "C2/m", "property": "electric field gradients and quadrupole couplings", "method": {"name": "r²SCAN+U+rVV10 (U = 3 eV on Cu)", "program": "dft", "known_error": "In our tests on 74 crystals, none a known magnet or with a U, 83 quadrupole couplings lay typically 10% from the measured ones, but small ones can be far off, and in four salts with nearly degenerate d orbitals Fe's Mössbauer splittings were mostly 1.6 to 3 times too large."}, "notes": ["The gradients are for atoms at rest. Vzz is the tensor's principal value of largest size. A coupling is the size of eQVzz/h, for the isotope's tabulated quadrupole moment Q (Stone, IAEA, INDC(NDS)-0833, 2021). A site's number counts its element's sites in the structure's order.", "The gradients are those of the magnetic state, whose order, uneven filling of the orbitals or slight distortion can give a site a gradient or an asymmetry that the structure's symmetry forbids. Where it makes a site's atoms differ, the largest is given. An NQR line leaves out the hyperfine field of that order, which would split it.", "The remaining notes are on the crystal's structure and ground state.", "In our tests on ten oxides and oxychlorides of divalent Cu, the gap in r²SCAN with a U missed measured ones by 0.4 eV on average, and was from 1.0 too narrow to 0.4 too wide.", "r²SCAN+U+rVV10 can choose the wrong magnetic order, or give one to a crystal that really has none."], "caution": "Some of these results are doubtful; see the notes after them.", "structure": {"cell": {"a": 8.951, "b": 6.189, "c": 7.529, "beta": 111.29}, "sites": [["Cu", "2a", 0, 0, 0], ["Cu", "4i", 0.4226, 0, 0.1712], ["Se", "4i", 0.1575, 0, 0.734], ["Cl", "4i", 0.2889, 0, 0.3711], ["O", "4i", 0.3527, 0, 0.8667], ["O", "8j", 0.0812, 0.1912, 0.8506]], "relaxed_in": "r²SCAN+U+rVV10 (U = 3 eV on Cu)", "starting_structure": "a measured one from the Crystallography Open Database"}, "values": {"sites": {"Cu1": {"Vzz_1e21_V_per_m2": -14.5, "asymmetry": 0.48, "Vzz_axis": "at 89° to its shortest bond (to O)", "isotope": "63Cu", "quadrupole_coupling_size_MHz": 77.1, "highest_NQR_line_MHz": 40.0}, "Cu2": {"Vzz_1e21_V_per_m2": 16.7, "asymmetry": 0.84, "Vzz_axis": "along b (towards a neighbouring O)", "isotope": "63Cu", "quadrupole_coupling_size_MHz": 88.7, "highest_NQR_line_MHz": 49.3}, "Se": {"Vzz_1e21_V_per_m2": -35.3, "asymmetry": 0.18}, "Cl": {"Vzz_1e21_V_per_m2": 11.7, "asymmetry": 0.14, "isotope": "35Cl", "quadrupole_coupling_size_MHz": 23.1, "highest_NQR_line_MHz": 11.6}, "O1": {"Vzz_1e21_V_per_m2": 14.0, "asymmetry": 0.21, "isotope": "17O", "quadrupole_coupling_size_MHz": 8.64, "highest_NQR_line_MHz": 2.57}, "O2": {"Vzz_1e21_V_per_m2": -13.0, "asymmetry": 0.98, "isotope": "17O", "quadrupole_coupling_size_MHz": 8.07, "highest_NQR_line_MHz": 2.14}}}, "ground_state": {"method": "r²SCAN+U+rVV10", "program": "dft", "energy_above_hull_meV_per_atom": 6, "magnetic_order": "antiferromagnetic"}, "notes_on_the_results": {"notes": ["By Löwdin's projections, Cu1's d orbitals hold 9.28 electrons, and dxy + dx²−y² − (dxz + dyz)/2 − dz² is −0.65, with z along the axis of Vzz; Cu2's d orbitals hold 9.27 electrons, and dxy + dx²−y² − (dxz + dyz)/2 − dz² is +0.59, with z along the axis of Vzz. These counts move charge from anions to cations, so they compare only between sites with like neighbours, and to about 0.03 electron. A positive imbalance makes Vzz more positive, but uneven p orbitals, which aren't counted, often outweigh it.", "Where the asymmetry is near 1, Vzz's sign and axis say little.", "The remaining notes are on the crystal's structure and ground state.", "The electrons with a U may settle in several states, and this is the lowest that a search found in this cell."]}, "run_times": {"this_property": ["r²SCAN+U+rVV10 single point with electric field gradients (26 atoms, 96 k-points, spin-polarised): 53 s on 16 vCPUs (AMD EPYC).", "r²SCAN+U+rVV10 single point (26 atoms, 96 k-points, spin-polarised): 77 s on 16 vCPUs (AMD EPYC).", "Together these used 35 vCPU-minutes."]}}